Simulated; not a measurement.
{"formula": "V10Ge6B", "space_group": "P-31m", "property": "magnetic moments under pressure", "method": {"name": "r²SCAN, from cells of slightly less and more volume with the shape and atoms relaxed, at 0 K", "program": "dft", "known_error": "In our tests of r²SCAN on three strongly magnetic metals, the net moment's fall with pressure was within 12% of the measured one in two of them, but three times too small in YFe₂, and in 29 crystals whose d ln m/d ln V was 1 or more, another meta-GGA found no magnetic order in half, and typically differed by a factor of two in the rest."}, "caution": "The crystal's structure or ground state is in some doubt; see the notes after the results.", "values": {"log_moment_slope_with_log_volume": null, "hydrostatic_bulk_modulus_GPa": 172}, "structure": {"cell": {"a": 7.254, "c": 4.915}, "sites": [["V", "2c", "1/3", "2/3", 0], ["V", "2d", "1/3", "2/3", 0.5], ["V", "6k", 0.2401, 0, 0.2521], ["Ge", "6k", 0.3956, 0, 0.7479], ["B", "1a", 0, 0, 0]], "relaxed_in": "r²SCAN", "starting_structure": "a guess, made by putting other elements into another crystal's structure, and relaxing or resizing it with learned potentials"}, "ground_state": {"method": "r²SCAN", "program": "dft", "energy_above_hull_meV_per_atom": 0, "magnetic_order": "ferrimagnetic", "kind_of_order_is_decided_in_this_method": false}, "notes_on_the_results": {"notes": ["With 2% less and more volume (steps of 0.02 in ln V), and the shape and atoms relaxed, in the same magnetic order, the pressure changes by +3.62 and −3.25 GPa, which is a bulk modulus of 172 GPa. Each 1% of volume changes a by 0.32% and c by 0.36%.", "The moments are lost when squeezed, so no slope is given. From the squeezed cell to the stretched one, the integral of the spin density's size is 0.000, 0.194 and 0.288 μB per atom.", "The remaining notes are on the crystal's structure and ground state.", "The magnetic order is undecided, since the lowest states are too close to rank with confidence. DFT often gives a metal weak moments that the real one lacks, so this one's may not be real."]}, "run_times": {"this_property": ["r²SCAN relaxation in a fixed cell, 6 runs (17 atoms, 490 k-points, spin-polarised): from 30 s to 4.0 min (both of those: 3 steps) on 16 vCPUs, summing to 8.3 min."]}}